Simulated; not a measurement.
{"material": "amorphous Ga₂O₃", "defect": "Au in place of Ga", "method": "These results are calculated by density functional theory, in the hybrid HSE06 unless a key names another functional. The film is modelled by 6 periodic cells, with no surface, which were chosen from 8 for a low energy and a wide gap. First the learned potential PET-MAD-S 1.6 quenched them from the melt at about 50 K/ps, with springs to keep hot anions from pairing. r²SCAN then aged each by keeping whichever of over 100 local disturbances lowered it, and r²SCAN+rVV10 relaxed it to zero stress. Plain r²SCAN then relaxed its atoms once more. Each site is a random Ga atom of a cell. The film only relaxes about the defect, and isn't melted or annealed with it, so an impurity that was there during growth may be bonded otherwise. Our plane-wave PAW DFT code relaxed each charge at fixed volume and spin, first in r²SCAN (500 eV) from distorted starts and from the neighbouring charges' structures, and then in HSE06 (450 eV) from the best of those, at the k-point (¼, ¼, ¼), with Γ too for the band edges. Spin–orbit coupling and zero-point motion are left out. Charged cells have Kumagai and Oba's correction, and vertical levels that of Gake et al., both in our own code, with the film's dielectric constants from perturbation theory in r²SCAN, at Γ in one to three of its cells.", "known_error": "In our tests, mostly on vacancies, H and main-group guests in oxides and nitrides, a site's thermodynamic level in HSE06 moved by 0.05 eV in VASP at the same structures (root mean square), by 0.2 in a cell four times as large, and by 0.2 with 60% more starts, which moved a mean of six sites by 0.1. Most hardly moved, and a few by 1 eV or more. Those starts moved HSE06's vertical levels by 0.4 eV, and formation energies in both HSE06 and r²SCAN by 0.2, apart from two sites in Si₃N₄. Where we compared them, HSE06's gaps of such cells lay from about 1.5 eV under measured ones (SiO₂ and AlN) to about 1 over (Nb₂O₅), so whether a level near an edge is in a real film's gap isn't settled.", "check_against_measurements": "In HSE06, eleven vertical levels in amorphous oxides were 0.9 eV from measured absorption, photoemission and detrapping energies (root mean square), which misses our bar of 0.6, though an absorption also has the attraction that these leave out. The error in a change was 1.2 eV, against 2.1 for predicting none. HSE06's thermodynamic levels in two silicate glasses failed against redox potentials in melts: under 80% of pairs were in order, and changes were worse than predicting none. A melt compensates each charge and these cells don't, and the errors follow the defect's charge, by about 1 eV for each unit.", "definitions": "A level is the Fermi level at which two relaxed charges are equal in energy, whatever barrier lies between them. A vertical level keeps the atoms of its first charge, and has no attraction between electron and hole. Each method's edges are its own highest filled and lowest empty levels of the same cell with nothing added. They can be tail states, and they and the film's own traps can lie on the miscoordinated atoms that a fast quench leaves. U is the level at which a charge gains an electron less that at which it loses one. It is given only at sites where every carrier is on or beside the defect, and the spin on the Au changes in both steps with no bond between anions made or broken, so its mean needn't be the difference of the mean levels. A carrier counts as spread if under about half of it lies in a sphere of 15 atoms' volume. So small a cell can't hold a shallow, hydrogen-like state. A state with no unpaired electron is spin-restricted. Each method has its own state of each charge, which is the lowest that it found, except that one with a spread carrier has to be 0.7 eV lower to count, and one with a carrier trapped elsewhere 0.5 eV. Charges that weren't tried can be lower, as the film itself can trap further carriers. A bond is any contact within 0.45 Å of the covalent radii's sum that no third atom bridges at over 80°. Formation energies have the Fermi level at the method's own valence edge, and exchange atoms with fcc Au and α-Ga. They leave out what the glass itself gained, where undoing the defect shows a gain. If the Au held all the change, its formal valence would be the charge plus 3. An atom's spin or share is that in its Voronoi cell.", "charges_tried": ["+1", "0", "−1", "−2"], "site": "4 of 6", "place_angstrom": [10.12, 1.03, 3.78], "bonds_of_the_Ga_that_was_there_in_r2scan": "O at 1.87, O at 1.89, O at 1.89, O at 2.04, O at 2.15 Å", "the_host_cells_atoms_by_number_of_bonds_in_r2scan": {"Ga": {"4": 15, "5": 23, "6": 4}, "O": {"3": 53, "4": 10}}, "structure_before_relaxing_made_from_the_r2scan_host": {"lattice_angstrom": [[10.569, -0.073, -0.268], [-0.071, 10.594, 0.08], [-0.266, 0.076, 10.57]], "positions_angstrom": {"Ga1": [5.75, 8.42, 4.75], "Ga2": [0.6, 3.63, 4.98], "Ga3": [1.84, 9.27, 3.07], "Ga4": [3.6, 7.51, 6.93], "Ga5": [6.19, 9.57, 7.2], "Ga6": [1.08, 9.78, 0.24], "Ga7": [9.38, 9.26, 2.07], "Ga8": [5.06, 2.81, 3.34], "Ga9": [3.12, 1.49, 0.92], "Ga10": [7.86, 6.61, 6.37], "Ga11": [5.91, 2.19, 6.37], "Ga12": [7.28, 0.48, 4.23], "Ga13": [10.01, 6.97, 4.43], "Ga14": [1.47, 3.83, 9.96], "Ga15": [7.93, 7.07, 0.19], "Ga16": [7.8, 3.69, 4.24], "Ga17": [5.35, 0.47, 9.79], "Ga18": [3.54, 5.74, 9.87], "Ga19": [9.54, 4.31, 1.7], "Ga20": [6.12, 4.52, 1.06], "Ga21": [9.98, 2.07, 9.99], "Ga22": [9.15, 9.82, 6.56], "Ga23": [0.94, 1.61, 7.55], "Ga24": [0.95, 8.21, 8.66], "Ga25": [3.84, 2.69, 8.31], "Ga26": [8.58, 10.05, 9.67], "Ga27": [7.16, 2.46, 9.34], "Ga28": [0.76, 6.53, 0.89], "Ga29": [4.34, 7.13, 2.34], "Ga30": [9.33, 5.62, 9.03], "Ga31": [4.71, 10.16, 2.38], "Ga32": [2.49, 4.43, 2.23], "Ga33": [7.83, 1.65, 1.48], "Ga34": [2.11, 6.01, 4.49], "Ga35": [7.45, 6.41, 3.06], "Ga36": [4.97, 4.96, 5.73], "Ga37": [6.31, 5.44, 8.51], "Ga38": [8.95, 3.47, 7.28], "Ga39": [2.84, 1.27, 5.24], "Ga40": [1.12, 9.18, 5.79], "Ga41": [4.0, 8.6, 9.93], "O42": [0.43, -0.04, 6.88], "O43": [8.92, 7.64, 2.99], "O44": [-0.41, 0.32, 0.46], "O45": [7.54, 6.81, 8.97], "O46": [5.89, 4.25, 4.35], "O47": [6.12, 6.02, 6.78], "O48": [4.56, 4.07, 2.01], "O49": [2.29, 5.37, 0.38], "O50": [9.59, 3.0, 3.75], "O51": [5.73, 6.98, 3.63], "O52": [3.86, 1.63, 9.93], "O53": [7.19, 0.71, 10.33], "O54": [4.38, 1.34, 2.3], "O55": [2.17, 10.56, 1.52], "O56": [2.04, 2.95, 1.13], "O57": [0.43, 5.53, 5.16], "O58": [4.7, 8.76, 6.19], "O59": [2.31, 4.08, 4.12], "O60": [7.86, 4.58, 2.51], "O61": [4.3, 7.1, 0.54], "O62": [6.68, 6.37, 1.3], "O63": [6.91, 2.1, 3.29], "O64": [10.26, 9.3, 9.02], "O65": [3.53, 6.12, 5.72], "O66": [3.68, 8.76, 2.95], "O67": [2.22, 9.07, 9.74], "O68": [0.75, 8.31, 1.51], "O69": [6.37, 0.44, 5.93], "O70": [5.17, 9.58, 8.74], "O71": [8.52, 0.3, 2.54], "O72": [7.92, 9.82, 7.95], "O73": [8.43, 8.77, 0.51], "O74": [5.74, 1.76, 8.3], "O75": [0.14, 10.06, 3.44], "O76": [9.33, 5.82, 0.39], "O77": [2.75, 1.69, 7.1], "O78": [1.07, 1.89, 9.39], "O79": [8.8, 1.91, 8.52], "O80": [5.22, 4.94, 9.88], "O81": [4.89, 3.67, 7.04], "O82": [0.3, 6.75, 9.53], "O83": [6.77, 2.88, 0.52], "O84": [4.49, 2.01, 4.93], "O85": [3.97, 7.07, 8.64], "O86": [7.25, 8.35, 5.93], "O87": [0.05, 3.09, 6.8], "O88": [1.87, 8.08, 7.09], "O89": [2.86, 4.19, 8.85], "O90": [5.04, 9.78, 0.63], "O91": [2.44, 10.11, 4.85], "O92": [8.91, 0.4, 5.08], "O93": [0.57, 5.19, 2.26], "O94": [6.11, 9.78, 3.55], "O95": [9.38, 2.64, 0.97], "O96": [9.92, 8.24, 5.85], "O97": [7.6, 4.12, 8.68], "O98": [9.11, 5.48, 7.18], "O99": [8.26, 5.86, 4.7], "O100": [1.15, 1.82, 4.69], "O101": [10.25, 3.99, 9.39], "O102": [7.62, 3.04, 6.01], "O103": [1.25, 7.81, 4.33], "O104": [2.91, 6.18, 2.83], "Au105": [10.12, 1.03, 3.78]}}, "gap_in_hse06_ev": 3.67, "gap_in_r2scan_ev": 2.52, "levels": [{"charges": "+1/0", "above_valence_edge_in_hse06_ev": 1.16, "below_conduction_edge_in_hse06_ev": 2.52, "above_valence_edge_in_r2scan_ev": 0.49, "notes_on_hse06": ["Here a carrier lies mainly on the film's atoms beyond the defect's first neighbours at charge +1, in a trap that the film has anyway or that the defect made."]}, {"charges": "0/−1", "above_valence_edge_in_hse06_ev": 2.87, "below_conduction_edge_in_hse06_ev": 0.8, "above_valence_edge_in_r2scan_ev": 2.12}, {"charges": "−1/−2", "above_valence_edge_in_hse06_ev": 2.95, "below_conduction_edge_in_hse06_ev": 0.72, "above_valence_edge_in_r2scan_ev": 2.22}], "vertical_levels": [{"from_charge": "0", "to_charge": "+1", "above_valence_edge_in_hse06_ev": 0.04, "below_conduction_edge_in_hse06_ev": 3.63}, {"from_charge": "0", "to_charge": "−1", "above_valence_edge_in_hse06_ev": 4.47, "below_conduction_edge_in_hse06_ev": -0.79, "notes_on_hse06": ["Here it lies within the conduction band."]}, {"from_charge": "−1", "to_charge": "0", "above_valence_edge_in_hse06_ev": 1.3, "below_conduction_edge_in_hse06_ev": 2.37}, {"from_charge": "−1", "to_charge": "−2", "above_valence_edge_in_hse06_ev": 4.85, "below_conduction_edge_in_hse06_ev": -1.18, "notes_on_hse06": ["Here it lies within the conduction band."]}, {"from_charge": "−2", "to_charge": "−1", "above_valence_edge_in_hse06_ev": 1.61, "below_conduction_edge_in_hse06_ev": 2.07}], "u_by_charge_in_hse06_ev": {"−1": 0.08}, "states_in_hse06": [{"charge": "+1", "unpaired_electrons": 1, "carriers": "some trapped elsewhere in the film", "lowest_of_the_charges_tried_at_fermi_levels": "below 1.16 eV", "formation_energy_in_r2scan_ev": 4.7, "correction_included_in_hse06_ev": 0.31, "bonds_of_the_added_Au": "O at 1.95, O at 1.95, O at 2.04, O at 2.05 Å", "atoms_with_most_spin": [{"atom": "O92", "spin": 0.73, "from_the_added_atom_angstrom": 2.7, "bonds": "Ga at 1.84, Ga at 1.94 Å"}, {"atom": "O69", "spin": 0.21, "from_the_added_atom_angstrom": 4.6, "bonds": "Ga at 1.88, Ga at 1.92, Ga at 1.95 Å"}], "other_minima": [{"uncorrected_energy_over_this_in_hse06_ev": 0.26, "unpaired_electrons": 1}], "unpaired_electrons_tried_in_either_method": [1, 3], "starts": {"HSE06": 3, "r²SCAN": 11}, "largest_force_ev_per_angstrom": 0.02, "relaxed_positions_of_atoms_that_moved_over_0.15_angstrom": {"Ga3": [1.96, 9.33, 3.18], "Ga7": [9.49, 9.06, 2.06], "Ga22": [9.2, 9.7, 6.91], "O42": [0.39, 0.07, 6.77], "O44": [-0.36, 0.23, 0.32], "O64": [9.98, 9.2, 8.63], "O67": [2.07, 9.12, 9.76], "O70": [4.99, 9.63, 8.69], "O72": [7.7, 9.87, 8.06], "O85": [3.83, 7.13, 8.63], "O92": [8.63, 0.33, 5.47], "O100": [1.27, 1.95, 4.59], "Au105": [10.25, 1.16, 3.44]}}, {"charge": "0", "unpaired_electrons": 0, "carriers": "on or beside the defect", "lowest_of_the_charges_tried_at_fermi_levels": "above 1.16 eV and below 2.87 eV", "formation_energy_in_r2scan_ev": 5.19, "bonds_of_the_added_Au": "O at 1.95, O at 1.96, O at 2.04, O at 2.07, O at 2.47 Å", "other_minima": [{"uncorrected_energy_over_this_in_hse06_ev": 0.12, "unpaired_electrons": 0}], "unpaired_electrons_tried_in_either_method": [0, 2], "starts": {"HSE06": 2, "r²SCAN": 11}, "largest_force_ev_per_angstrom": 0.019, "relaxed_positions_of_atoms_that_moved_over_0.15_angstrom": {"O50": [9.67, 3.14, 3.67], "O92": [8.8, 0.29, 5.16], "O100": [1.25, 1.92, 4.62], "Au105": [10.26, 1.17, 3.37]}}, {"charge": "−1", "unpaired_electrons": 1, "carriers": "on or beside the defect", "lowest_of_the_charges_tried_at_fermi_levels": "above 2.87 eV and below 2.95 eV", "formation_energy_in_r2scan_ev": 7.31, "correction_included_in_hse06_ev": -0.03, "bonds_of_the_added_Au": "O at 2.06, O at 2.12, O at 2.20, O at 2.35 Å", "atoms_with_most_spin": [{"atom": "Au105", "spin": 0.56}, {"atom": "O100", "spin": 0.14, "from_the_added_atom_angstrom": 2.1, "bonds": "Ga at 1.82, Ga at 1.88, Au at 2.12 Å"}, {"atom": "O75", "spin": 0.1, "from_the_added_atom_angstrom": 2.1, "bonds": "Ga at 1.83, Ga at 1.87, Au at 2.06 Å"}, {"atom": "O71", "spin": 0.1, "from_the_added_atom_angstrom": 2.4, "bonds": "Ga at 1.83, Ga at 1.87, Ga at 2.10, Au at 2.35 Å"}], "other_minima": [{"uncorrected_energy_over_this_in_hse06_ev": 0.07, "unpaired_electrons": 1}], "unpaired_electrons_tried_in_either_method": [1], "starts": {"HSE06": 2, "r²SCAN": 13}, "largest_force_ev_per_angstrom": 0.018, "relaxed_positions_of_atoms_that_moved_over_0.15_angstrom": {"Ga3": [1.8, 9.21, 2.93], "Ga7": [9.23, 9.24, 2.15], "Ga22": [9.1, 9.67, 6.56], "Ga40": [1.33, 9.34, 5.73], "O50": [9.65, 3.33, 3.7], "O68": [0.89, 8.24, 1.43], "O71": [8.35, 0.21, 2.46], "O75": [0.13, 9.96, 3.31], "O86": [7.08, 8.35, 5.96], "O91": [2.52, 10.25, 4.72], "O92": [8.83, 0.07, 5.05], "O96": [9.6, 7.88, 6.15], "O100": [1.24, 1.94, 4.93], "Au105": [10.27, 1.25, 3.36]}}, {"charge": "−2", "unpaired_electrons": 0, "carriers": "on or beside the defect", "lowest_of_the_charges_tried_at_fermi_levels": "above 2.95 eV", "formation_energy_in_r2scan_ev": 9.53, "correction_included_in_hse06_ev": 0.25, "bonds_of_the_added_Au": "O at 2.05, O at 2.13, Ga at 2.97 Å", "other_minima": [{"uncorrected_energy_over_this_in_hse06_ev": 0.1, "unpaired_electrons": 0}], "unpaired_electrons_tried_in_either_method": [0, 2], "starts": {"HSE06": 2, "r²SCAN": 12}, "largest_force_ev_per_angstrom": 0.03, "relaxed_positions_of_atoms_that_moved_over_0.15_angstrom": {"Ga1": [5.57, 8.43, 4.8], "Ga3": [1.7, 9.22, 2.9], "Ga7": [9.08, 9.28, 2.21], "Ga22": [9.09, 9.68, 6.52], "Ga23": [1.01, 1.64, 7.27], "Ga39": [3.06, 1.31, 5.35], "Ga40": [1.32, 9.37, 5.73], "O44": [-0.38, 0.38, 0.31], "O50": [9.67, 3.37, 3.67], "O58": [4.51, 8.8, 6.24], "O68": [0.93, 8.22, 1.38], "O71": [7.89, -0.01, 2.35], "O75": [0.05, 10.08, 3.11], "O77": [2.98, 1.44, 7.25], "O78": [1.07, 1.94, 9.18], "O84": [4.61, 2.12, 4.94], "O86": [7.01, 8.33, 5.97], "O87": [-0.04, 3.2, 6.86], "O91": [2.48, 10.29, 4.7], "O92": [8.82, -0.1, 4.9], "O94": [5.78, 9.89, 3.76], "O95": [9.27, 2.68, 0.84], "O96": [9.55, 7.86, 6.15], "O100": [1.4, 2.01, 5.37], "O103": [1.11, 8.0, 4.39], "Au105": [10.27, 1.38, 3.2]}}]}